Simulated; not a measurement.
{"formula": "Y2RhGe2", "space_group": "P4/mbm", "property": "relaxed structure and formation energy", "method": {"name": "r²SCAN", "program": "dft", "known_error": "On alloys and other crystals with few anions or none in our tests, it missed measured formation enthalpies by 0.05 eV per atom and volumes by 1.5% on average. Its competing phases and elements may have used any of our builds. Put on one zero, their energies agreed within 0.13 meV per atom in nine of ten, but about one magnetic run in fifty ended in another state."}, "notes": ["A learned potential took the relaxation's first steps, and DFT finished it. No distortion of lower symmetry was looked for, except any that an order of spins or orbitals brings, so the crystal may be unstable against one.", "The hull is built from a list of measured and predicted phases of these elements, in the same method. Most of those were relaxed by a learned potential and then loosely by DFT, which in a few left the potential's cell as it was.", "In our tests the cohesive energies of 22 transition metals missed by 0.4 eV per atom on average, and a compound carries its elements' errors in proportion.", "The states at the Fermi level are averaged over about 0.1 eV.", "The formation energy is relative to hcp Y (ferromagnetic in r²SCAN, unlike the real metal; the moments lower that metal by about 40 meV per Y atom), fcc Rh and diamond Ge."], "structure": {"cell": {"a": 6.726, "c": 4.413}, "sites": [["Y", "4g", 0.174, 0.674, 0], ["Rh", "2b", 0, 0, 0.5], ["Ge", "4h", 0.364, 0.864, 0.5]], "relaxed_in": "r²SCAN", "before_relaxation": {"source": "a calculated one from the Alexandria database", "space_group": "P4/mbm", "cell": {"a": 6.761, "c": 4.432}, "sites": [["Y", "4g", 0.1734, 0.6734, 0], ["Rh", "2b", 0, 0, 0.5], ["Ge", "4h", 0.3634, 0.8634, 0.5]]}}, "values": {"formation_energy_eV_per_atom": -0.981, "energy_above_hull_meV_per_atom": 47, "cohesive_energy_eV_per_atom": 5.27, "band_gap_eV": 0.0, "states_at_fermi_level_per_eV_per_atom": 0.44, "unenhanced_sommerfeld_coefficient_mJ_per_K2_per_mol_of_atoms": 1.04, "density_g_per_cm3": 7.09, "volume_Å3_per_atom": 19.96, "magnetic_order": "none", "dimensions_of_bonding": 3, "is_polar": false, "nearest_neighbours_Å": {"Ge–Ge": 2.59, "Rh–Ge": 2.61, "Y–Ge": 2.85}, "neighbours": {"Y": "6 Ge (2 at 2.85 and 4 at 3.05 Å), 5 Y (1 at 3.31 and 4 at 3.52 Å) and 4 Rh at 3.32 Å", "Rh": "4 Ge at 2.61 Å and 8 Y at 3.32 Å", "Ge": "1 Ge at 2.59 Å, 2 Rh at 2.61 Å and 6 Y (2 at 2.85 and 4 at 3.05 Å)"}, "lowest_mixture_of_other_formulas": [{"formula": "Y3RhGe3", "space_group": "C2/m", "share_of_atoms": 0.7, "formation_energy_eV_per_atom": -1.012, "structure_is_by_analogy": true}, {"formula": "YRhGe", "space_group": "Pnma", "share_of_atoms": 0.3, "formation_energy_eV_per_atom": -1.051, "structure_is_from": "the Materials Project"}], "energy_above_that_mixture_meV_per_atom": 43}, "notes_on_the_results": {"notes": ["The crystal lies 47 meV per atom above another structure of this formula, one built by analogy with a form of Ho₂RhGe₂, in space group C2/m. That structure has a formation energy of −1.028 eV per atom and 20.6 Å³ per atom, and is listed with 10 atoms in its primitive cell. On its own mesh of k-points, that structure's gap is zero in r²SCAN.", "No lower state came from starting with parallel or opposed spins."]}, "run_times": {"relaxation_and_ground_state": ["The learned potential PET-MAD, first guess at the structure, which DFT may not use (10 atoms): 8 s on 4 vCPUs (AMD EPYC).", "r²SCAN single point, 9 runs (10 atoms): from 9 s (160 k-points, light settings) to 24 s (160 k-points, spin-polarised, light settings) on 4 vCPUs (AMD EPYC), summing to 2.3 min.", "r²SCAN single point, 3 runs (20 atoms, 100 k-points, spin-polarised, light settings): 11 to 18 s each on 16 vCPUs (AMD EPYC), summing to 41 s.", "r²SCAN relaxation (10 atoms, 180 k-points, 5 steps): 17 s on 4 vCPUs (AMD EPYC).", "r²SCAN single point with band energies (10 atoms, 216 k-points, bands at 128 k-points): 10 s on 16 vCPUs (AMD EPYC).", "Together these used 24 vCPU-minutes."]}}